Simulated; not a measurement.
{"formula": "CaZn2Sb2", "space_group": "P-3m1", "property": "Seebeck coefficient against doping and temperature", "of": {"carriers": "electrons"}, "method": {"name": "Boltzmann equation at a constant relaxation time, on r²SCAN's bands with spin–orbit coupling and without rVV10", "program": "The DFT code and BoltzTraP2 26.3.1", "known_error": "In our tests on six undoped semimetals at 300 K, it had the wrong sign in four, and missed the measured coefficients by 9 to 177 μV/K. In later tests with the DFT code on ScAs and WSi₂, whose bands overlap by over 1 eV, it had the right signs, and missed their small coefficients by up to 7 μV/K. In our tests on 18 doped crystals with gaps under 1 eV in r²SCAN, it missed 76 measured coefficients by 24 μV/K in the median, and nine in ten by under 100."}, "notes": ["BoltzTraP2 interpolated the bands from 336 k-points that symmetry leaves distinct, and misses further points near the edges by about 1 meV.", "Each mass is that of one parabolic band with as many electrons and the same conductivity or Seebeck coefficient. Those are of the electrons alone, and count the undoped crystal's own among them.", "The values without an axis are for grains of all orientations side by side.", "While one sign of carrier conducts, the coefficient depends on how the relaxation time changes with energy, and not on its length. The second set of values has scattering in proportion to the density of states, which in doped crystals missed measurements by more, nearly always falling short, and sometimes had the wrong sign. Among undoped semimetals it had the measured sign in CoSi, NbP, NbAs, TaAs and ScAs, but on r²SCAN's bands not in Fe₂VAl.", "Doping only moves the Fermi level in the static crystal's bands, which is crude at 10²¹ per cm³. Phonon drag and polarons are left out, and whether the crystal can be so doped or so heated isn't calculated.", "The remaining notes are on the crystal's structure and ground state.", "With spin–orbit coupling a gap in r²SCAN+rVV10 is usually too narrow, so it needn't be nearer the real one than the gap without."], "caution": "Some of these results are doubtful; see the notes after them.", "values": {"net_doping_per_cm3": [1e+18, 1e+19, 1e+20, 1e+21], "seebeck_coefficient_microvolt_per_K": {"300 K": [-91, -136, -81, -28], "600 K": [-87, -124, -144, -54], "900 K": [-86, -106, -170, -78]}, "seebeck_coefficient_with_scattering_by_density_of_states_microvolt_per_K": {"300 K": [-51, -75, 4, -12], "600 K": [-36, -49, -38, -22], "900 K": [-17, -25, -52, -30]}, "seebeck_coefficient_by_axis_microvolt_per_K": {"a": {"300 K": [-119, -145, -79, -27], "600 K": [-125, -152, -143, -54], "900 K": [-126, -142, -175, -78]}, "c": {"300 K": [185, 105, -152, -33], "600 K": [174, 146, -175, -60], "900 K": [144, 130, -79, -81]}}, "conductivity_over_relaxation_time_1e18_per_ohm_m_s": {"300 K": [1.5, 2.4, 16, 100], "600 K": [4.0, 4.5, 15, 100], "900 K": [7.6, 8.0, 15, 98]}, "conductivity_over_relaxation_time_by_axis_1e18_per_ohm_m_s": {"a": {"300 K": [2.0, 3.5, 23, 140], "600 K": [5.2, 6.1, 21, 140], "900 K": [9.7, 10, 21, 140]}, "c": {"300 K": [0.42, 0.25, 1.4, 22], "600 K": [1.5, 1.3, 1.8, 21], "900 K": [3.4, 3.2, 2.8, 20]}}, "undoped_seebeck_coefficient_microvolt_per_K": {"300 K": -79, "600 K": -82, "900 K": -83}, "undoped_seebeck_coefficient_with_scattering_by_density_of_states_microvolt_per_K": {"300 K": -47, "600 K": -34, "900 K": -16}, "undoped_seebeck_coefficient_by_axis_microvolt_per_K": {"a": {"300 K": -110, "600 K": -121, "900 K": -124}, "c": {"300 K": 188, "600 K": 176, "900 K": 145}}, "undoped_conductivity_over_relaxation_time_1e18_per_ohm_m_s": {"300 K": 1.4, "600 K": 3.9, "900 K": 7.6}, "undoped_conductivity_over_relaxation_time_by_axis_1e18_per_ohm_m_s": {"a": {"300 K": 1.9, "600 K": 5.1, "900 K": 9.7}, "c": {"300 K": 0.45, "600 K": 1.6, "900 K": 3.5}}, "undoped_carriers_of_each_sign_per_cm3": {"300 K": 4.8e+18, "600 K": 1.5e+19, "900 K": 3.3e+19}, "fermi_level_above_the_conduction_band_bottom_eV": {"300 K": [0.01, 0.04, 0.17, 0.46], "600 K": [0.0, 0.02, 0.14, 0.45], "900 K": [-0.01, 0.0, 0.11, 0.43]}, "conductivity_mass_in_electron_masses": {"300 K": [0.15, 0.15, 0.18, 0.27], "600 K": [0.17, 0.17, 0.2, 0.28], "900 K": [0.2, 0.2, 0.21, 0.29]}, "seebeck_mass_in_electron_masses": {"300 K": [0.38, 0.4, 0.61, 0.92], "600 K": [0.52, 0.53, 0.66, 0.91], "900 K": [0.66, 0.66, 0.73, 0.91]}, "highest_power_factor_over_relaxation_time_1e10_W_per_m_K2_s": {"300 K": 12, "600 K": 37, "900 K": 68}, "doping_at_that_power_factor_per_cm3": {"300 K": 2e+20, "600 K": 3e+20, "900 K": 5e+20}, "seebeck_coefficient_at_that_power_factor_microvolt_per_K": {"300 K": -65, "600 K": -99, "900 K": -114}, "with_a_coefficient_of_at_least_100_microvolt_per_K": {"highest_power_factor_over_relaxation_time_1e10_W_per_m_K2_s": {"300 K": 7.8, "600 K": 37}, "doping_at_that_power_factor_per_cm3": {"300 K": 4e+19, "600 K": 3e+20}, "seebeck_coefficient_at_that_power_factor_microvolt_per_K": {"300 K": -101, "600 K": -101}}, "overlap_of_these_bands_eV": 0.04}, "structure": {"cell": {"a": 4.42, "c": 7.413}, "sites": [["Ca", "1a", 0, 0, 0], ["Zn", "2d", "1/3", "2/3", 0.3684], ["Sb", "2d", "1/3", "2/3", 0.7422]], "relaxed_in": "r²SCAN+rVV10", "starting_structure": "a measured one from the Crystallography Open Database"}, "ground_state": {"method": "r²SCAN+rVV10", "program": "dft", "energy_above_hull_meV_per_atom": 0, "magnetic_order": "none"}, "notes_on_the_results": {"notes": ["The undoped crystal's own electrons and holes change the coefficient by 10 μV/K or more up to 10¹⁹ per cm³ at 300 K, up to 10¹⁹ at 600 K and up to 10²⁰ at 900 K, and the second set's often at heavier doping and lower temperature too. Those values hang on the overlap, and on giving electrons and holes the same relaxation time. r²SCAN can close a real gap. HSE06 gives these bands a gap of 0.27 eV.", "The bands have an overlap of 0.04 eV, against a gap of 0.16 eV without spin–orbit coupling. A narrow gap or an overlap can change much with the method, and these results with it.", "Within 0.3 eV of their bottom, the conduction bands have minima at a point near k = (0, 0, 0.1) (2 valleys) and at M (3 valleys, 0.15 eV higher). Here k is in the reciprocal axes of the conventional cell. Valleys with a barrier of under 15 meV between them count as one.", "The undoped values hang on the overlap, and the coefficient above all on the assumption that electrons and holes have the same relaxation time.", "The highest power factor is sought among the dopings of 10¹⁷ to 10²¹ per cm³ that give the coefficient the carriers' own sign, and leave the Fermi level within 0.5 eV of the overlap. At 300 and 600 K its coefficient is under 100 μV/K in size, so the carriers' own conduction of heat would leave a poor thermoelectric.", "The remaining notes are on the crystal's structure and ground state.", "In r²SCAN+rVV10, a gap as narrow as this crystal's is often half the real one, or less."]}, "run_times": {"this_property": ["r²SCAN single point, 2 runs (5 atoms): 6 s (75 k-points) and 7 s (375 k-points) on 4 vCPUs (AMD EPYC).", "r²SCAN single point with band energies, 3 runs (5 atoms, 240 k-points): from 7 s (bands at 3 k-points) to 18 s (bands at 139 k-points) on 4 vCPUs, summing to 33 s.", "r²SCAN+SOC single point with band energies, 4 runs (5 atoms, 196 k-points): from 9 s (bands at 44 k-points) to 13 s (bands at 152 k-points) on 16 vCPUs (AMD EPYC), summing to 43 s.", "BoltzTraP2, band interpolation and Boltzmann transport (5 atoms, 5 bands, 336 irreducible k-points): 25 s on 4 vCPUs (AMD EPYC).", "BoltzTraP2, band interpolation and search for valleys (5 atoms, 5 bands, 336 irreducible k-points): 20 s on 4 vCPUs (AMD EPYC).", "Together these used 18 vCPU-minutes."]}}